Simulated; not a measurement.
{"material": "rutile TiO₂, as a (111) film strained 25% of the way to the lattice of RuO₂", "wanted": "its permittivity, soft modes and gap, as a capacitor's dielectric", "series": ["rutile TiO₂, as a (hkl) film strained 25% of the way to the lattice of RuO₂: the film's plane changes", "rutile TiO₂, as a (111) film strained 25% of the way to the lattice of an electrode: the electrode changes", "rutile TiO₂, as a (111) film strained towards the lattice of RuO₂: the share of the misfit changes"], "method": "Plane-wave PAW DFT in VASP 6.6.1 (a patched build, r10), at 0 K and without spin, in a neutral periodic cell, Ti₈O₁₆. It has a cutoff of 600 eV, mostly the GW potentials, a correction for Pulay stress, and 16 k-points, moved a quarter of a step off Γ. The learned potential PET-MAD searched for distortions from 33 shaken starts, and PBEsol relaxed its lowest minimum. Each functional relaxed the atoms and the lattice itself, and went on downhill wherever a vibration at Γ was unstable, alone or with a strain, whose stiffness was taken from the learned potential. So only distortions with this cell's period were tried. The film is a bulk cell with no surfaces, which can stretch and shear out of its plane. Its strain is counted from the stress-free cell's lattice in the same functional, made tetragonal at its own volume, and is positive in tension. The electrode gives only its lattice, which is relaxed in that functional without spin. The misfit is between the two crystals' lattices, each averaged to its ideal phase's symmetry. Force constants are by central differences: along all 69 directions in PBEsol, and along the soft and polar ones (15 in r²SCAN+rVV10 and 14 in the LDA) in the others, with PBEsol's between the rest. Optical permittivities and Born charges are by perturbation theory, which VASP doesn't have for meta-GGAs. So each permittivity that is labelled r²SCAN+rVV10 has that functional's structure and forces, but PBEsol's optical part and Born charges on that structure. For fields of 1 MV/cm, the atoms are relaxed at fixed strain under the field's forces on their zero-field Born charges, with the symmetry that the field leaves. Gaps are on a finer mesh through Γ. A hybrid's is for the r²SCAN+rVV10 structure, as PBEsol's gap there plus the hybrid's change from it on a coarse mesh. The dielectric-dependent hybrid is PBE0 with its share of exact exchange set to 1 over PBEsol's mean optical permittivity there.", "definitions": "Permittivities are relative and at fixed strain, for one domain with classical ions at 0 K, and have no part from moving walls, hopping defects or carriers. a, b and c are the conventional axes of the ideal rutile structure, as this cell deforms them. Where it shears them, values along a, b and c are along the three perpendicular directions that lie nearest to them. A mean is a third of the trace. A numerical range is for every force constant being 0.1 eV/Å² stiffer or softer, and a permittivity is given as over a value where a direction that carries a dipole is too flat to resolve. The permittivity between two fields is the change in electric displacement over the change in field, each applied to the relaxed cell. An axis's soft mode is the lowest transverse vibration that gives at least a tenth of the ions' permittivity along it, or else the one that gives most. Where several give about a tenth, a slight change in the forces can change which that is. Even with no strain, a film's plane can split equal vibrations, and so their share. A negative frequency is an imaginary one. A polar distortion is one that allows a polarisation which the ions on their ideal sites wouldn't, and may be only a dopant's off-centring. Shifts are from the nearest ideal sites, less the anions' mean shift. Their polarisation has no part from the electrons, and includes that of the atoms that move around a dopant or vacancy, which isn't ferroelectricity. Space groups hold within 0.012 Å, and coordinations are Hoppe's effective ones. A cell's framework is the bonds of the cations on Ti's sites, up to 1.3 times each one's mean length. The cell counts as its phase while it keeps most of the ideal framework's bonds, gains few others, and keeps roughly its shape, so it may be tilted, distorted, or rebuilt around a dopant.", "known_errors": ["Against measurements, where the first method is judged by marks that were set beforehand. In these checks alone, a cell with any polar distortion counts as having a 1/ε of 0, since none of the measured crystals is ferroelectric.", "1/ε of rutile, anatase, SnO₂ and GeO₂ at room temperature, in r²SCAN+rVV10, PBEsol and the LDA: 7 values are off by a mean 27%, 31% and 21%, or with signs −23%, −31% and −19% (mark 20%). That misses.", "1/ε of rutile, titanates and BaZrO₃ under 50 K, in r²SCAN+rVV10, PBEsol and the LDA: 6 values are off by a mean 32%, 49% and 31%, or with signs −27%, −49% and −2.7% (mark 20%). That misses.", "1/ε between undoped oxides or their axes, in r²SCAN+rVV10, PBEsol and the LDA: 20 changes are off by 23%, 24% and 26% of their mean size (mark 50%); the sign is right in 20, 20 and 20 of 20 (mark 80%). That passes. Scored again afterwards, with each polar cell's own permittivity: 20 changes are off by 24%, 26% and 26% of their mean size; the sign is right in 20, 19 and 20 of 20.", "Anatase's soft mode under strain, with no measurement on strained rutile, in r²SCAN+rVV10, PBEsol and the LDA: 3 changes are off by 113%, 121% and 62% of their mean size (mark 50%); the sign is right in 3, 3 and 3 of 3 (mark 100%). That misses.", "SrTiO₃'s permittivity between ±1 MV/cm at room temperature, from a fit that is probably extrapolated, and which of two directions in rutile a field lowers more, in r²SCAN+rVV10, PBEsol and the LDA: 1 value is off by 39%, 54% and 17%, or with signs 39%, 54% and 17% (mark 30%); the sign is right in 1, 1 and 1 of 1 (mark 100%). That misses.", "Undoped oxides' soft modes at room temperature, in r²SCAN+rVV10, PBEsol and the LDA: 11 values are off by a mean 17%, 27% and 15%, or with signs −14%, −27% and −9% (mark 15%). That misses.", "Lattice constants from rutile to RuO₂, IrO₂ and SnO₂, in r²SCAN+rVV10, PBEsol and the LDA: 6 changes are off by 10%, 17% and 16% of their mean size (mark 20%); the sign is right in 6, 6 and 6 of 6 (mark 100%). That passes.", "Undoped oxides' lattice constants at room temperature, in r²SCAN+rVV10, PBEsol and the LDA: 12 values are off by a mean 0.2%, 0.3% and 1.2%, or with signs −0.2%, −0.3% and −1.2% (mark 0.5%). That passes.", "Undoped oxides' optical permittivity, which for the first method is PBEsol's on its structure, in r²SCAN+rVV10, PBEsol and the LDA: 7 values are off by a mean 15%, 16% and 15%, or with signs 15%, 16% and 15% (mark 10%). That misses.", "Undoped oxides' gaps, mostly optical ones, in HSE06, the dielectric-dependent hybrid, r²SCAN+rVV10, PBEsol and the LDA: 18 values are off by a mean 8%, 6%, 29%, 42% and 40%, or with signs −2.6%, 3.0%, −29%, −42% and −40% (mark 10%); 11 changes are off by 38%, 20%, 38%, 48% and 43% of their mean size (mark 50%); the sign is right in 10, 11, 10, 9 and 10 of 11 (mark 80%). That passes.", "Undoped rutile TiO₂ is much too soft here. Its permittivity in r²SCAN+rVV10 is about 270 along a and 440 along c, against a measured 90 and 167 at room temperature, and 115 and 251 at 4 K (Samara and Peercy). So it probably turns polar too readily with strain or dopants. In PBEsol even the stress-free crystal distorts, by its vibration at (½, ½, ¼), which the real one doesn't.", "A ferroelectric cell's permittivity is that of one frozen domain. So a dopant or strain that makes it more polar can lower it here, and yet raise it at room temperature, by bringing the Curie point nearer. No such permittivity has a check against measurements.", "A finer k-mesh moved a soft mode's force constant by up to 0.1 eV/Å² in rutile, anatase and SrTiO₃, which is about 3% of a permittivity of 100, and 30% of one of 1,000. Equivalent axes can differ by as much. Four cases were repeated whole on finer meshes, which moved their gaps by under 1%.", "In the first 63 repeats in Quantum ESPRESSO, with other potentials, PBEsol's 1/ε differed by a median 3%. Soft crystals differed more: KTaO₃'s permittivity was about 330 here and 2,500 there, and BaO's 109 and 75.", "The learned potential slightly favours polar forms. Of the first 135 cells that were searched again from another seed, two ended lower, by 1 and 4 meV per formula unit. "], "doubts": ["Some of these results are doubtful; see the notes after them."], "static_permittivity_normal_to_the_film": {"r²SCAN+rVV10": 338, "PBEsol": 447, "LDA": 297}, "static_permittivity_along_a_b_c": {"r²SCAN+rVV10": [233, 233, 399], "PBEsol": [221, 221, 640], "LDA": [208, 208, 341]}, "mean_static_permittivity": {"r²SCAN+rVV10": 288, "PBEsol": 362, "LDA": 253}, "principal_static_permittivities": {"r²SCAN+rVV10": [168, 296, 401], "PBEsol": [206, 236, 640], "LDA": [140, 274, 345]}, "optical_permittivity_along_a_b_c": {"PBEsol on the r²SCAN+rVV10 structure": [7.41, 7.41, 8.81], "PBEsol": [7.29, 7.29, 8.75], "LDA": [7.48, 7.48, 8.85]}, "normal to the film": {"static_permittivity's_numerical_range": {"r²SCAN+rVV10": [313, 367], "PBEsol": [398, 520], "LDA": [279, 318]}, "permittivity_between_fields_of_±1_MV_per_cm": {"r²SCAN+rVV10": 262, "PBEsol": 338, "LDA": 227}, "polarisation_gained_in_each_field_uC_per_cm2": {"r²SCAN+rVV10": [23.14, 23.14], "PBEsol": [29.83, 29.83], "LDA": [20.01, 20.01]}, "energy_stored_in_each_field_J_per_cm3": {"r²SCAN+rVV10": [9.64, 9.64], "PBEsol": [11.36, 11.36], "LDA": [8.8, 8.8]}}, "soft_mode_along_a_b_c_per_cm": {"r²SCAN+rVV10": [107, 107, 80], "PBEsol": [86, 86, 68], "LDA": [109, 109, 87]}, "its_share_of_the_ions'_permittivity": {"r²SCAN+rVV10": [0.56, 0.56, 0.29], "PBEsol": [0.18, 0.18, 0.51], "LDA": [0.64, 0.64, 0.28]}, "the_cell's_lowest_and_highest_optical_vibration_per_cm": {"PBEsol": [18, 801]}, "gap_eV": {"r²SCAN+rVV10": 2.21, "PBEsol": 1.87, "LDA": 1.84, "HSE06": 3.41, "dielectric-dependent hybrid": 3.01}, "dielectric-dependent_hybrid's_share_of_exact_exchange": 0.127, "space_group": {"r²SCAN+rVV10": "C2/m", "PBEsol": "Imma", "LDA": "C2/m"}, "a_b_c_A": {"r²SCAN+rVV10": [4.57, 4.57, 2.958], "PBEsol": [4.58, 4.58, 2.946], "LDA": [4.536, 4.536, 2.927]}, "angles_deg": {"r²SCAN+rVV10": [90.1, 90.1, 89.6], "PBEsol": [90.0, 90.0, 89.5], "LDA": [90.1, 90.1, 89.6]}, "volume_per_formula_unit_A3": {"r²SCAN+rVV10": 30.89, "PBEsol": 30.89, "LDA": 30.12}, "mean_polar_shift_of_Ti_along_a_b_c_A": {"r²SCAN+rVV10": [0.0, 0.0, 0.0], "PBEsol": [0.0, 0.0, 0.0], "LDA": [0.0, 0.0, 0.0]}, "saddles_that_it_left": {"PBEsol": ["C2/m, with a vibration of 46i per cm, for a gain of 0.37 meV per formula unit"]}, "as_a_film": {"normal_along_a_b_c": [0.48, 0.48, 0.74], "electrode's_a_c_A": {"r²SCAN+rVV10": [4.466, 3.106], "PBEsol": [4.466, 3.094], "LDA": [4.43, 3.077]}, "strain_of_a_c_that_sets_the_plane_percent": {"r²SCAN+rVV10": [-0.64, 1.32], "PBEsol": [-0.69, 1.31], "LDA": [-0.67, 1.35]}, "mean_stress_in_the_plane_GPa": {"r²SCAN+rVV10": -1.1, "PBEsol": -1.1, "LDA": -1.1}, "energy_over_the_stress-free_cell_meV_per_formula_unit": {"r²SCAN+rVV10": 1.9, "PBEsol": 1.6, "LDA": 1.9}}, "what_explains_them_in_r²SCAN+rVV10": {"by_element": {"Ti": {"mean_bond_A": 1.952, "shortest_bond_A": 1.921, "coordination": 6.0, "largest_shift_A": 0.05, "mean_PBEsol_born_charge_along_a_b_c_e": [6.3, 6.3, 7.62]}, "O": {"largest_shift_A": 0.01, "mean_PBEsol_born_charge_along_a_b_c_e": [-3.15, -3.15, -3.81]}}, "framework's_bonds": {"ideal": 48, "lost": 0, "new": 0}, "valence_edge": {"over_the_mean_potential_at_the_oxygen_cores_eV": 122.8, "elements'_shares": {"O": 0.97}}, "conduction_edge": {"over_the_mean_potential_at_the_oxygen_cores_eV": 125.01, "elements'_shares": {"Ti": 0.97}}}, "changes": {"from": "rutile TiO₂, as a (111) film at 0% biaxial strain", "1000 over the static permittivity normal to the film": {"r²SCAN+rVV10": 0.2, "PBEsol": 0.5, "LDA": -0.3, "methods_agree_on_the_sign": "too close to tell"}, "1000 over the mean static permittivity": {"r²SCAN+rVV10": 0.4, "PBEsol": 0.7, "LDA": -0.1, "methods_agree_on_the_sign": "too close to tell"}, "the permittivity between fields of ±1 MV/cm normal to the film": {"r²SCAN+rVV10": 8.0, "PBEsol": 3.0, "LDA": 7.0, "methods_agree_on_the_sign": "too close to tell"}, "the gap, in eV": {"r²SCAN+rVV10": 0.0, "PBEsol": 0.0, "LDA": 0.0, "HSE06": 0.01, "dielectric-dependent hybrid": 0.01, "methods_agree_on_the_sign": "too close to tell"}}, "r²SCAN+rVV10_structure": {"cell_A": [[4.585, 4.585, -0.062], [4.554, -4.554, 0.0], [-4.601, -0.046, -5.886]], "fractional_positions": {"Ti": "0.3678 0.8750 0.7500; 0.1250 0.6250 0.2500; 0.8822 0.3750 0.7500; 0.2551 0.2500 0.5000; 0.6250 0.1250 0.2500; 0.9949 0.0000 0.0000; 0.7449 0.7500 0.5000; 0.5051 0.5000 0.0000", "O": "0.3750 0.1793 0.7500; 0.3750 0.5707 0.7500; 0.0539 0.7500 0.5000; 0.4453 0.7500 0.4999; 0.1250 0.3207 0.2500; 0.1250 0.9293 0.2500; 0.1961 0.5000 0.0000; 0.8750 0.0707 0.7500; 0.8750 0.6793 0.7500; 0.5548 0.2502 0.5003; 0.9459 0.2497 0.4995; 0.6250 0.4293 0.2500; 0.3041 0.0003 0.0005; 0.6952 0.9998 0.9997; 0.6250 0.8207 0.2500; 0.8047 0.5000 0.0001"}}, "notes_on_the_results": {"doubts": ["In r²SCAN+rVV10 a vibration is so flat that the space group, and the directions of any tilts or polarisation, aren't settled."]}, "run_times": ["a search with the learned potential PET-MAD, 3 runs (12 to 24 atoms): 31 to 114 s each on 16 vCPUs (AMD EPYC).", "PBEsol relaxation in VASP, 8 runs (12 to 24 atoms): 276 to 577 s each on 16 vCPUs (AMD EPYC, Intel Xeon).", "PBEsol forces on displaced atoms in VASP, 14 runs (24 atoms): 512 to 1,226 s each on 16 vCPUs (AMD EPYC, Intel Xeon).", "r²SCAN+rVV10 relaxation in VASP, 3 runs (12 to 24 atoms): 988 to 1,492 s each on 16 vCPUs (AMD EPYC).", "PBEsol permittivity and Born charges by perturbation theory in VASP, 3 runs (24 atoms): 1,226 to 1,311 s each on 16 vCPUs (AMD EPYC, Intel Xeon).", "r²SCAN+rVV10 forces on displaced atoms in VASP, 8 runs (24 atoms): 591 to 936 s each on 16 vCPUs (AMD EPYC, Intel Xeon).", "r²SCAN+rVV10 relaxation under constant forces in VASP, 3 runs (24 atoms): 769 to 1,416 s each on 16 vCPUs (AMD EPYC, Intel Xeon).", "r²SCAN+rVV10 levels on a fine mesh in VASP (24 atoms): 369 s on 16 vCPUs (Intel Xeon).", "PBEsol relaxation under constant forces in VASP (24 atoms): 1,055 s on 16 vCPUs (Intel Xeon).", "PBEsol levels on a fine mesh in VASP, 3 runs (24 atoms): 230 to 295 s each on 16 vCPUs (AMD EPYC).", "LDA relaxation in VASP, 3 runs (12 to 24 atoms): 471 to 877 s each on 16 vCPUs (AMD EPYC, Intel Xeon).", "LDA forces on displaced atoms in VASP, 2 runs (24 atoms): 286 to 916 s each on 16 vCPUs (AMD EPYC, Intel Xeon).", "LDA permittivity and Born charges by perturbation theory in VASP (24 atoms): 639 s on 16 vCPUs (Intel Xeon).", "LDA relaxation under constant forces in VASP (24 atoms): 434 s on 16 vCPUs (AMD EPYC).", "LDA levels on a fine mesh in VASP (24 atoms): 284 s on 16 vCPUs (AMD EPYC).", "HSE06 single point in VASP, 2 runs (24 atoms): 487 to 667 s each on 32 vCPUs (AMD EPYC).", "dielectric-dependent hybrid single point in VASP (24 atoms): 499 s on 32 vCPUs (AMD EPYC)."]}